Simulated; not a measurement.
{"formula": "HfP2S6", "space_group": "R3", "property": "second-order optical susceptibility", "method": {"name": "r²SCAN perturbation theory to third order, for the electrons at low frequency with the ions held, on the structure from r²SCAN+rVV10", "program": "The DFT code, with our own scripts for the figures over directions", "known_error": "In our tests on 17 crystals with gaps over 1.5 eV in r²SCAN, a main entry was typically 15% from the one measured with infrared light and at worst 3 times it, in NaNO₂, and small entries were far rougher."}, "notes": ["The response has local fields but no excitons, and keeps r²SCAN's own gap, which is about 2.4 eV on its k-mesh, though a mesh can miss the band edges.", "d is half of χ⁽²⁾, in Voigt's notation with x along a and z along c. Symmetry, and Kleinman's at low frequency, gives the entries that aren't listed, and all change sign in the inverted crystal.", "A powder's d is Kurtz and Perry's root mean square over orientations, which ignores phase matching. The largest d is a size, without its sign.", "The values leave out spin–orbit coupling.", "The remaining notes are on the crystal's structure and ground state.", "The gap in r²SCAN+rVV10 is typically 20 to 30% too narrow, by our tests."], "structure": {"cell": {"a": 6.117, "c": 19.374}, "sites": [["Hf", "3a", 0, 0, 0], ["P", "3a", 0, 0, 0.2765], ["P", "3a", 0, 0, 0.3893], ["S", "9b", -0.001, 0.3611, 0.751], ["S", "9b", 0.0008, 0.636, 0.5816]], "relaxed_in": "r²SCAN+rVV10", "starting_structure": "a calculated one from the Alexandria database"}, "values": {"powder_d_pm_per_V": 5.14, "largest_d_with_pump_and_harmonic_polarised_alike_pm_per_V": 7.44, "light_polarised_for_that_d": "at θ = 85° from z and φ = 31° from x", "d_pm_per_V": {"d22": 7.35, "d33": -0.77, "d31": -0.62, "d11": 0.31}, "refractive_indices_for_light_polarised": {"across c": 2.564, "along c": 2.098}, "miller_ratio_pm_per_V": 0.045}, "ground_state": {"method": "r²SCAN+rVV10", "program": "dft", "energy_above_hull_meV_per_atom": 0, "magnetic_order": "none"}, "notes_on_the_results": {"notes": ["Miller's ratio is the powder's d over the cube of the mean linear susceptibility. The run bounds its own numerical error at 0.02 pm/V in an entry of d."]}, "run_times": {"this_property": ["r²SCAN DFPT Raman tensors and χ⁽²⁾ with their ground state (9 atoms, 4×4×4 k-mesh, further k-points of its own for the field's response): 2.7 min on 16 vCPUs (Intel Xeon)."]}}